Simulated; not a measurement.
{"formula": "La3MnGa5O14", "space_group": "P321", "property": "lattice thermal conductivity", "of": {"temperature_K": 600}, "method": {"name": "the phonons' Boltzmann equation with three-phonon, four-phonon and isotope scattering but none by spins, and wave-like tunnelling between branches, on forces from r²SCAN+U", "program": "The DFT code, phono3py 4.13 and FourPhonon 1.3, with our own scripts for the force constants", "known_error": "In our tests near 300 K, some in PBEsol, crystals that were too anharmonic for this method or had imaginary modes came out at 0.3 to 4 times the measured value."}, "notes": ["The crystal is taken as perfectly ordered, and any mixing of its elements on one kind of site, as in a solid solution, would usually lower the conductivity, and greatly if their masses differ widely.", "The forces are those of the antiferromagnetic state that was calculated, at 0 K. Heat that the spins carry is left out, and so is their scattering of phonons. That scattering would lower the lattice's part, above all where the spins are disordered. In our test at 300 K, MnF₂, MnO and MnTe, and NiO and Fe₂O₃ with a U, came out at 0.7 to 1.4 times their measured conductivities, but Cr₂O₃ at 3.4 times.", "An element's sites are numbered in the order in which the structure lists them.", "Wavevectors q are in the reciprocal axes of the conventional cell.", "The remaining notes are on the crystal's structure and ground state.", "In our tests on oxides, the gap in r²SCAN with a U missed measured ones by 0.5 eV on average, and was about as often too wide as too narrow.", "r²SCAN+U can choose the wrong magnetic order, or give one to a crystal that really has none."], "caution": "Some of these results are doubtful; see the notes after them.", "structure": {"cell": {"a": 8.22, "c": 5.08}, "sites": [["La", "3e", 0.4203, 0, 0], ["Mn", "1a", 0, 0, 0], ["Ga", "2d", "1/3", "2/3", 0.4688], ["Ga", "3f", 0.7631, 0, 0.5], ["O", "2d", "1/3", "2/3", 0.8233], ["O", "6g", 0.0773, 0.2122, 0.7702], ["O", "6g", 0.1487, 0.6942, 0.3055]], "relaxed_in": "r²SCAN+U (U = 1.7 eV on Mn)", "starting_structure": "a guess, made by putting other elements into another crystal's structure, and relaxing or resizing it with learned potentials"}, "values": {"conductivity_W_per_m_K": null}, "ground_state": {"method": "r²SCAN+U", "program": "dft", "energy_above_hull_meV_per_atom": 0, "magnetic_order": "antiferromagnetic"}, "notes_on_the_results": {"notes": ["The conductivity isn't settled, since at 600 K the calculated widths of its phonons are on average 9.8% of their frequencies, and we trust this perturbation theory only up to 8%. Without four-phonon scattering, whose calculated rates are unsure once they are so high, the mean width would be 6.5%. The fitted force constants give no imaginary phonon.", "The solution itself came to 1.16 W/(m K), as a mean over directions. That and the figures below may be far off, and count as no values. In our tests, crystals that were too anharmonic mostly came out at 0.4 to 0.9 times their measured conductivities, but CuI at 4 times. The force constants were fitted to the forces in 32 randomly displaced supercells, with Born charges found by perturbation theory with PBEsol+U, on the crystal as relaxed in that, with a U of 3.9 eV on Mn.", "By direction, the solution came to 1.06 W/(m K) in the plane of a and b, and 1.36 along c.", "The heat capacity is 2.97 MJ/(m³ K). In displacements as large as classical thermal motion's, the cubic forces are 22% of the harmonic ones. The strongest bonds set that figure, which says little of a loosely held atom. Over all the modes, most of which carry little heat, the phonons' widths are on average 9.8% of their frequencies, and would be 6.5% without four-phonon scattering. Four-phonon collisions make 28% of the scattering of those that carry the heat.", "Half of the heat is carried by phonons below 69 cm⁻¹, and nine tenths below 379, in a spectrum that reaches 769. Half is carried by free paths of over 1.1 nm, in modes that hold 1.5% of the heat capacity. Half is carried by phonons that are faster than 2.1 km/s, and half by those that live longer than 0.57 ps. These medians follow whichever modes still carry the heat, so more scattering can raise them.", "By frequency, in steps of 100 cm⁻¹ from zero, the shares of the heat are 61, 15, 10, 5, 3 and 3%, with 4% above 600. By branch, counted from the lowest at each wavevector, the first 6 carry 15, 25, 5, 10, 3 and 2%, and the other 63 together 40%.", "These are the 8 modes with the largest shares of the heat on this mesh of 225 wavevectors, each with its number of equivalent wavevectors, its frequency, speed and lifetime, and their joint share: branch 2 at q = (1/5, 0, 0), ×6, 28 cm⁻¹, 3.0 km/s, 4.8 ps, 8.2%; branch 4 at q = (1/5, 0, 0), ×6, 53 cm⁻¹, 5.1 km/s, 1.3 ps, 6.6%; branch 1 at q = (1/5, 0, 0), ×6, 24 cm⁻¹, 2.7 km/s, 3.3 ps, 4.7%; branch 2 at q = (0, 1/5, 1/9), ×6, 37 cm⁻¹, 2.9 km/s, 3.0 ps, 4.0%; branch 2 at q = (0, 0, 1/9), ×2, 23 cm⁻¹, 2.9 km/s, 7.1 ps, 3.1%; branch 2 at q = (1/5, 0, 1/9), ×6, 37 cm⁻¹, 2.8 km/s, 1.8 ps, 2.3%; branch 1 at q = (0, 0, 1/9), ×2, 21 cm⁻¹, 2.9 km/s, 5.0 ps, 2.1%; branch 4 at q = (0, 1/5, 1/9), ×6, 70 cm⁻¹, 5.0 km/s, 0.51 ps, 2.0%. The modes nearest Γ also stand for the longer waves that the mesh misses, so their shares, and those of the lowest frequencies, depend on the mesh. The four-phonon rates are sampled at random, so the lifetime and share of a mode that is scattered mostly that way can be far off.", "It would be 21% higher without four-phonon scattering, the same with one isotope of each element, and the same by relaxation times, which treat every collision as resisting the flow. Tunnelling between modes gives 68% of it, or 0.79 W/(m K), which is left out of the shares of the heat above. Our own correction for the longest sound waves, which phono3py's mesh samples poorly, gives 5% of the conductivity. In grains of 100 nm, whose walls scatter every phonon, it is 1.14 W/(m K), or 98% as much. That includes 0.79 W/(m K) of tunnelling, which was calculated again with the walls' scattering added to the modes' widths. Of the heat in those grains, tunnelling aside, half is carried below 71 cm⁻¹ and nine tenths below 434, and the lowest three branches carry 43%. With tunnelling, the conductivity within such a grain is 1.05 W/(m K) along a, 1.05 along b and 1.33 along c. Tunnelling isn't calculated again for the mean values without four-phonon scattering and with one isotope of each element, but is held at 0.79 W/(m K).", "By the fitted force constants, the lowest optical mode at Γ is 26 cm⁻¹, with 68% of its kinetic energy on O (57% on O3 and 11% on O2) and 24% on La; and the lowest mode of the waves that double the cell, at M, is 54 cm⁻¹, with 43% of its kinetic energy on La, 30% on Ga (20% on Ga2 and 10% on Ga1) and 21% on O (10% on O2). Under 40 cm⁻¹ the fit can be off by tens of cm⁻¹, and can hide a weak instability. A mode can be low because its atoms are heavy, so these shares needn't show which atom is held most loosely.", "At 600 K its phonons are strongly damped. Heat then also shifts their frequencies, which is left out, and can change the value by a third or more.", "In its harmonic spectrum, by frozen waves, a mode at Γ or on the zone's boundary is too soft, beside the calculation's noise, to be sure of its frequency or that it's real."]}, "run_times": {"this_property": ["Drawing of randomly displaced supercells: 3 s on 4 vCPUs (AMD EPYC).", "r²SCAN+U single point, 36 runs (spin-polarised): from 19 s (138 atoms, 1 k-point) to 2.8 min (230 atoms, 4 k-points) on 16 vCPUs (AMD EPYC), summing to 39 min.", "PBEsol+U single point (46 atoms, 18 k-points, spin-polarised): 29 s on 4 vCPUs (AMD EPYC).", "PBEsol+U single point (46 atoms, 100 k-points, spin-polarised): 25 s on 16 vCPUs (AMD EPYC).", "PBEsol+U relaxation (46 atoms, 18 k-points, spin-polarised, 6 steps): 17 s on 16 vCPUs (AMD EPYC).", "PBEsol+U single point with band energies, 2 runs (46 atoms, 100 k-points, spin-polarised): 60 s (bands at 38 k-points) and 83 s (bands at 35 k-points) on 16 vCPUs (AMD EPYC).", "PBEsol+U DFPT permittivity and Born charges with their ground state (46 atoms, 36 k-points, further k-points of its own for the field's response, spin-polarised): 82 s on 16 vCPUs (AMD EPYC).", "phono3py and FourPhonon, phonon Boltzmann transport with three-phonon scattering and randomly sampled four-phonon processes, after a fit of force constants to given forces (23 atoms, 225 three-phonon q-points): 4.4 min on 16 vCPUs (AMD EPYC).", "Together these used 13 vCPU-hours."]}}